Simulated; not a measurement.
{"formula": "K2MnW3O12", "space_group": "R-3m", "property": "magnetocrystalline anisotropy and orbital moments", "method": {"name": "r²SCAN with spin–orbit coupling, in the projected form, by second variation", "program": "dft", "known_error": "On insulators with first-row d³ or high-spin d⁵ ions in our tests, it missed the measured anisotropy by up to 0.35 meV per magnetic atom. On eight of those in the DFT code, second variation missed by up to 0.13 meV, which was half of that crystal's measured value, and gave the wrong sign for one with a tiny anisotropy. r²SCAN has no unique form for spins that can tilt. On 60 random magnets with small cells, in the DFT code but with older PAW data and coarser k-meshes, the spin–orbit part in its multicollinear form, which we trust less, differed from the projected form's by a median of 21%, and had the other sign for 6. In the projected form, second variation came within 10% of self-consistent runs for 56 of the 58 of those that had both."}, "notes": ["With so heavy an element, second variation can be a third off a self-consistent result.", "None of the insulators with first-row d³ or high-spin d⁵ ions that we set against measurement had a measured anisotropy over 0.3 meV per magnetic atom. Where the calculated one was larger, PBE and r²SCAN have differed by as much as a factor of two or three.", "The anisotropy is for 0 K, and includes the dipolar energy. We haven't tested the orbital moments against measurements.", "The remaining notes are on the crystal's structure and ground state.", "In our tests on oxides, the gap in r²SCAN with a U missed measured ones by 0.5 eV on average, and was about as often too wide as too narrow.", "r²SCAN+U can choose the wrong magnetic order, or give one to a crystal that really has none."], "values": {"anisotropy_constant_MJ_per_m3": -0.22, "anisotropy_energy_meV_per_magnetic_atom": -0.35, "easy_plane_at_right_angles_to": "c", "direction_is_clear_of_the_known_error": true, "spin_magnetisation_T": 0.14, "orbital_moments_μB": {"spins along c": {"Mn": -0.015}, "spins along a": {"Mn": -0.029}}}, "structure": {"cell": {"a": 7.234, "c": 17.139}, "sites": [["K", "6c", 0, 0, 0.3573], ["Mn", "3a", 0, 0, 0], ["W", "9d", 0.5, 0, 0.5], ["O", "18h", 0.1222, 0.8778, 0.9371], ["O", "18h", 0.124, 0.876, 0.1917]], "relaxed_in": "r²SCAN+U (U = 1.7 eV on Mn and 3 eV on W)", "starting_structure": "a calculated one from the Alexandria database"}, "ground_state": {"method": "r²SCAN+U", "program": "dft", "energy_above_hull_meV_per_atom": 32, "magnetic_order": "ferromagnetic"}, "notes_on_the_results": {"notes": ["Spin–orbit coupling is added to the collinear state by second variation. In r²SCAN the spin moments within atomic spheres are Mn 2.42 μB. This calculation leaves out the U, so its moments and gap differ from the ground state's. Without spin–orbit coupling, and on a rough k-mesh, the gap is about 1.9 eV.", "The spins lie in the plane at right angles to c. Along c they cost 0.352 meV per magnetic atom more, so K = −0.218 MJ/m³.", "In meV per magnetic atom, the energy along a less that along c is made of −0.352 from spin–orbit coupling in second variation and +0.000 from the dipolar fields between the atoms (without a sample's shape). Half the change in each element's spin–orbit energy is K +0.000, Mn −0.193, W −0.162, O +0.005. That splits what two elements cause together equally between them, and would add up to the first part if second order were exact.", "Orbital moments are means over a site's atoms, projected on orthogonalised (Löwdin) atomic orbitals, in second variation, and positive where parallel to the atom's spin.", "The anisotropy field 2|K|/M would be 4.1 T, but no field, magnetic hardness or energy product is given as a value where μ₀M is under 0.2 T.", "The dipolar part is summed over the spin density of the run without spin–orbit coupling. It leaves out each atom's field on itself, taking an atom to be all the points that lie nearest to it.", "In its projected form, r²SCAN sees the spin density only along the direction that is being tested, so a tilt of the spins away from that direction has no exchange field.", "The finest k-mesh has 400 points, with a smearing of 0.05 eV. The directions are compared by their free energies at that smearing. The PAW data and the cutoff, of 594 eV, are the defaults of the DFT code."]}, "run_times": {"this_property": ["r²SCAN single point (18 atoms, 50 k-points, spin-polarised): 9 s on 4 vCPUs (AMD EPYC).", "NumPy and SciPy, dipolar sum over the spin density: 10 s on 4 vCPUs (AMD EPYC).", "r²SCAN single point with force-theorem magnetic anisotropy, continued from the converged state, 2 runs (18 atoms, 50 k-points, spin-polarised): 29 s and 74 s (400-point k-mesh for the non-self-consistent bands) on 4 vCPUs (AMD EPYC).", "Together these used 8.1 vCPU-minutes."]}}